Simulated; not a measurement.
{"material": "amorphous Ta₀.₈Sc₀.₂O₁.₆₇N₀.₄₂ on Si", "family": "amorphous insulators on silicon, germanium and other cubic channels", "design": {"channel": "Si", "host": "Ta", "guest": "Sc", "share": 0.2, "nitrogen": 0.2}, "what": "one periodic stack of amorphous Ta₀.₈Sc₀.₂O₁.₆₇N₀.₄₂ and Si(001), with two interfaces", "formula": "Sc7Ta29N18O72Si88", "method": "A stack is periodic, with two abrupt interfaces on Si(001), and has no native oxide, interlayer, hydrogen or fixed charge. The insulator has just enough extra anions to take the electrons of the faces' cut bonds. The insulator was melted and quenched between the faces by the learned potential PET-MAD, with every mass set to 25 u, under restraints that keep the channel whole, its back bonds free of anions, the anions apart and the film unpolarised. Then r²SCAN relaxed it for up to about eight steps at one k-point, with the channel's inner planes held, and lined up the two sides by the potentials at their atoms. The insulator's edges are medians over 6 cells of the glass alone, which PET-MAD quenched and r²SCAN relaxed. They are from PBE0 with 1/ε∞ of exact exchange, in one snapshot of PET-MAD's zero-point and 300 K vibrations. The channel's edges are HSE06's at r²SCAN's lattice, with the valence edge raised as spin–orbit coupling raises r²SCAN's. The code is our DFT code, but for the channel's lattice and spin–orbit shift and the glass's ε∞, which are VASP's.", "check_against_measurements": {"summary": "This method failed its check, against internal photoemission from one group on 12 channels and photoemission from seven groups on silicon. Between channels, a change in the insulator's conduction edge over the channel's valence edge was 0.68 eV off (root mean square), where 0.5 was allowed and predicting no change gives 0.70. A change of insulator was 0.69 eV off for electrons, against 0.64, and 0.87 for holes, against 0.92. Without silica, both were about twice as far off as predicting no change. Against internal photoemission, the conduction edges of insulators other than silica lay 0.5 eV too low on silicon, on average, and 0.5 eV too high on germanium. Barriers for holes were 0.7 eV too high on average, and Al₂O₃'s and HfO₂'s on silicon 0.9 to 2.3 eV too high. Nine of the alloy channels weren't compared, SiGe among them. The channel's gap, which the barrier for electrons subtracts, is unchecked, as are the density, the permittivity and the bonds.", "properties": {}}, "caveats": ["The potential feels no long-range field, and it sets where the ions near the interface end up, and so the interface's dipole. Melting eight pairs again in r²SCAN moved their mean barriers by up to 0.7 eV, and the standard errors leave that out.", "A stack has a gap if r²SCAN gives it over 0.3 eV at its one k-point. The others are averaged in, and the mean is unsound if they are the majority.", "By our own rule, a cell is partly crystallised if its cations' strongest Bragg peak is over half a perfect crystal's. Glassy ones have 0.15 to 0.4 of it, and some lie between.", "The hybrid's gaps of these glasses can miss those of real films by about 2 eV either way. Silica's is 9.9 eV against a measured 8.9 (Afanas'ev and Stesmans, 2000)."], "against_photoemission": "This very pair wasn't compared. In the check's Ta₂O₅ on Si, the barrier for holes is 0.53 eV above one group's measured value. Nitrogen moves the valence edge, and this design may miss by another amount.", "this_stack": {"electron_barrier_ev": 0.243, "hole_barrier_ev": 2.878, "r2scan_gap_at_one_k_point_ev": 0.579}, "mean_of_all_stacks": {"electron_barrier_ev": 0.423, "hole_barrier_ev": 2.696, "percent_with_a_gap": 90.0}, "partly_crystallised": false, "strongest_bragg_peak_of_the_cations": 0.216, "mean_atom_of_the_channel_faces": {"bonds_to_insulator_anions": 2.0, "bonds_to_insulator_cations": 0.0, "bonds_along_the_face": 0.0, "share_with_under_four_bonds": 0.0}, "largest_force_left_ev_angstrom": 0.078, "quench_ps": 13.8, "structure_from_learned_potential": {"lattice_angstrom": [[10.88, 0.0, 0.0], [0.0, 10.88, 0.0], [0.0, 0.0, 30.918]], "sites_fractional": [["Si", 0.9793, 0.9747, 0.4429], ["Si", 0.2609, 0.2626, 0.4402], ["Si", 0.9794, 0.4869, 0.4442], ["Si", 0.2685, 0.7713, 0.4372], ["Si", 0.4703, 0.9772, 0.4373], ["Si", 0.7819, 0.269, 0.4468], ["Si", 0.4686, 0.4593, 0.4498], ["Si", 0.7713, 0.7662, 0.4334], ["Si", 0.1224, 0.3789, 0.3986], ["Si", 0.3685, 0.1242, 0.3946], ["Si", 0.1229, 0.8766, 0.3954], ["Si", 0.3767, 0.6138, 0.4008], ["Si", 0.6251, 0.3694, 0.4033], ["Si", 0.8778, 0.1256, 0.3992], ["Si", 0.6214, 0.8755, 0.3951], ["Si", 0.8771, 0.6188, 0.3942], ["Si", 0.0014, 0.2495, 0.3536], ["Si", 0.2463, 0.0, 0.3509], ["Si", 0.0011, 0.7479, 0.3516], ["Si", 0.2488, 0.5005, 0.3535], ["Si", 0.5027, 0.25, 0.354], ["Si", 0.7499, 0.0037, 0.353], ["Si", 0.4981, 0.7429, 0.3535], ["Si", 0.7432, 0.4951, 0.3538], ["Si", 0.125, 0.125, 0.3079], ["Si", 0.375, 0.375, 0.3079], ["Si", 0.125, 0.625, 0.3079], ["Si", 0.375, 0.875, 0.3079], ["Si", 0.625, 0.125, 0.3079], ["Si", 0.875, 0.375, 0.3079], ["Si", 0.625, 0.625, 0.3079], ["Si", 0.875, 0.875, 0.3079], ["Si", 0.0, 0.0, 0.2639], ["Si", 0.25, 0.25, 0.2639], ["Si", 0.0, 0.5, 0.2639], ["Si", 0.25, 0.75, 0.2639], ["Si", 0.5, 0.0, 0.2639], ["Si", 0.75, 0.25, 0.2639], ["Si", 0.5, 0.5, 0.2639], ["Si", 0.75, 0.75, 0.2639], ["Si", 0.125, 0.375, 0.2199], ["Si", 0.375, 0.125, 0.2199], ["Si", 0.125, 0.875, 0.2199], ["Si", 0.375, 0.625, 0.2199], ["Si", 0.625, 0.375, 0.2199], ["Si", 0.875, 0.125, 0.2199], ["Si", 0.625, 0.875, 0.2199], ["Si", 0.875, 0.625, 0.2199], ["Si", 0.0, 0.25, 0.1759], ["Si", 0.25, 0.0, 0.1759], ["Si", 0.0, 0.75, 0.1759], ["Si", 0.25, 0.5, 0.1759], ["Si", 0.5, 0.25, 0.1759], ["Si", 0.75, 0.0, 0.1759], ["Si", 0.5, 0.75, 0.1759], ["Si", 0.75, 0.5, 0.1759], ["Si", 0.125, 0.125, 0.132], ["Si", 0.375, 0.375, 0.132], ["Si", 0.125, 0.625, 0.132], ["Si", 0.375, 0.875, 0.132], ["Si", 0.625, 0.125, 0.132], ["Si", 0.875, 0.375, 0.132], ["Si", 0.625, 0.625, 0.132], ["Si", 0.875, 0.875, 0.132], ["Si", 0.0027, 0.9973, 0.0868], ["Si", 0.252, 0.2451, 0.088], ["Si", 0.0011, 0.5033, 0.0874], ["Si", 0.2481, 0.7464, 0.0888], ["Si", 0.4998, 0.0039, 0.087], ["Si", 0.7479, 0.2485, 0.0871], ["Si", 0.5061, 0.4971, 0.0887], ["Si", 0.752, 0.7481, 0.0872], ["Si", 0.1296, 0.3746, 0.0465], ["Si", 0.37, 0.1213, 0.0405], ["Si", 0.1233, 0.8638, 0.0426], ["Si", 0.3797, 0.6229, 0.048], ["Si", 0.6263, 0.376, 0.0415], ["Si", 0.875, 0.1234, 0.0438], ["Si", 0.6263, 0.8757, 0.0448], ["Si", 0.8794, 0.6288, 0.041], ["Si", 0.9839, 0.272, 0.004], ["Si", 0.2669, 0.9619, 0.9987], ["Si", 0.981, 0.769, 0.9923], ["Si", 0.2729, 0.4848, 0.0046], ["Si", 0.4735, 0.2758, 1.0], ["Si", 0.7695, 0.9779, 0.0004], ["Si", 0.4827, 0.7643, 0.0041], ["Si", 0.7763, 0.4823, 0.9988], ["O", 0.2773, 0.9883, 0.6294], ["O", 0.3717, 0.8716, 0.4529], ["O", 0.1897, 0.9845, 0.9561], ["N", 0.3284, 0.2616, 0.8338], ["N", 0.0126, 0.7274, 0.9383], ["Ta", 0.3412, 0.2611, 0.5297], ["N", 0.2146, 0.682, 0.8756], ["Ta", 0.4701, 0.1796, 0.8231], ["N", 0.7472, 0.8163, 0.5986], ["O", 0.9849, 0.412, 0.7104], ["Ta", 0.1903, 0.4231, 0.5943], ["O", 0.2814, 0.1835, 0.9201], ["O", 0.0354, 0.219, 0.9599], ["N", 0.3895, 0.6886, 0.5569], ["Ta", 0.3557, 0.0797, 0.669], ["Ta", 0.3224, 0.8273, 0.5885], ["Ta", 0.7632, 0.6329, 0.7398], ["N", 0.5167, 0.9773, 0.68], ["O", 0.6567, 0.6404, 0.5572], ["Ta", 0.8113, 0.1807, 0.8088], ["O", 0.6511, 0.5267, 0.7761], ["N", 0.2107, 0.4811, 0.7293], ["O", 0.1117, 0.4606, 0.8253], ["O", 0.4989, 0.6344, 0.8699], ["O", 0.5612, 0.5271, 0.6181], ["N", 0.3678, 0.3488, 0.4689], ["Sc", 0.1068, 0.1079, 0.9189], ["O", 0.9331, 0.7549, 0.5338], ["Ta", 0.8236, 0.4243, 0.8925], ["O", 0.0759, 0.1998, 0.8623], ["Ta", 0.0906, 0.6864, 0.5266], ["O", 0.3808, 0.8663, 0.9893], ["O", 0.7709, 0.688, 0.6833], ["O", 0.9864, 0.0915, 0.59], ["Sc", 0.0487, 0.4878, 0.7664], ["O", 0.1494, 0.3041, 0.5554], ["O", 0.9234, 0.8314, 0.8334], ["N", 0.74, 0.1989, 0.4931], ["O", 0.1954, 0.5743, 0.9712], ["O", 0.7208, 0.7032, 0.4784], ["O", 0.2048, 0.1994, 0.4842], ["N", 0.3665, 0.4136, 0.5729], ["O", 0.4373, 0.2022, 0.6404], ["O", 0.2738, 0.3927, 0.6525], ["O", 0.5141, 0.5195, 0.496], ["O", 0.8844, 0.3799, 0.9919], ["Ta", 0.9183, 0.834, 0.8958], ["Ta", 0.317, 0.9149, 0.7812], ["Sc", 0.8839, 0.4226, 0.6557], ["O", 0.9575, 0.9905, 0.9062], ["O", 0.7312, 0.1163, 0.8595], ["N", 0.313, 0.7425, 0.6421], ["Ta", 0.1251, 0.5869, 0.9152], ["O", 0.8716, 0.8754, 0.985], ["Sc", 0.1045, 0.109, 0.5365], ["O", 0.4816, 0.9162, 0.589], ["O", 0.0258, 0.5573, 0.4883], ["O", 0.0289, 0.0131, 0.4899], ["O", 0.5068, 0.2227, 0.5388], ["O", 0.7369, 0.7869, 0.7664], ["O", 0.2849, 0.1115, 0.5522], ["O", 0.5222, 0.2209, 0.9525], ["Ta", 0.4888, 0.5554, 0.5555], ["Ta", 0.8956, 0.1221, 0.6393], ["O", 0.7474, 0.5247, 0.9484], ["O", 0.6151, 0.2139, 0.709], ["Ta", 0.6334, 0.1026, 0.5227], ["O", 0.4478, 0.6859, 0.7265], ["N", 0.7265, 0.0356, 0.771], ["O", 0.9452, 0.0783, 0.7996], ["O", 0.2333, 0.4351, 0.9038], ["Sc", 0.0749, 0.09, 0.7445], ["O", 0.7896, 0.2878, 0.7619], ["Ta", 0.6391, 0.3699, 0.7388], ["O", 0.003, 0.1537, 0.6853], ["Ta", 0.1555, 0.2947, 0.8229], ["O", 0.1975, 0.7255, 0.4811], ["N", 0.7166, 0.5323, 0.8633], ["O", 0.4011, 0.8581, 0.8335], ["O", 0.679, 0.0764, 0.5855], ["N", 0.4013, 0.5327, 0.8047], ["O", 0.5092, 0.3746, 0.8805], ["Ta", 0.4249, 0.8008, 0.6823], ["O", 0.9785, 0.4948, 0.9007], ["O", 0.7542, 0.8018, 0.9046], ["O", 0.5456, 0.6979, 0.9637], ["O", 0.519, 0.0411, 0.4811], ["O", 0.9158, 0.6139, 0.7612], ["O", 0.5058, 0.1108, 0.8776], ["Ta", 0.5592, 0.4877, 0.8372], ["N", 0.3716, 0.3839, 0.9776], ["Ta", 0.1431, 0.3379, 0.6974], ["Ta", 0.3742, 0.5308, 0.7431], ["O", 0.7088, 0.9315, 0.5193], ["O", 0.5728, 0.765, 0.6517], ["O", 0.8561, 0.321, 0.8444], ["O", 0.7473, 0.2849, 0.9218], ["O", 0.2358, 0.1706, 0.702], ["O", 0.7403, 0.4652, 0.7027], ["O", 0.882, 0.379, 0.4582], ["O", 0.8142, 0.2688, 0.6343], ["Ta", 0.3586, 0.3267, 0.9153], ["N", 0.1041, 0.2732, 0.7633], ["O", 0.1654, 0.8233, 0.5599], ["O", 0.1834, 0.0068, 0.7912], ["O", 0.9735, 0.9183, 0.7392], ["N", 0.4787, 0.4183, 0.7136], ["O", 0.7062, 0.0342, 0.9552], ["Ta", 0.8611, 0.9105, 0.7816], ["O", 0.8765, 0.8648, 0.4501], ["O", 0.1277, 0.5717, 0.5719], ["N", 0.7671, 0.0126, 0.6667], ["O", 0.2639, 0.743, 0.7831], ["O", 0.577, 0.3122, 0.8011], ["O", 0.0621, 0.3741, 0.6367], ["Sc", 0.646, 0.6587, 0.9143], ["Ta", 0.7605, 0.7775, 0.5332], ["Ta", 0.6493, 0.1467, 0.9143], ["O", 0.3213, 0.92, 0.7181], ["Ta", 0.6334, 0.9409, 0.6196], ["O", 0.8361, 0.5546, 0.6163], ["Ta", 0.7005, 0.6551, 0.6236], ["Ta", 0.3451, 0.6902, 0.8373], ["O", 0.4389, 0.0563, 0.7821], ["Ta", 0.6576, 0.0503, 0.7124], ["Sc", 0.4539, 0.3831, 0.6424]]}, "structure_after_r2scan": {"lattice_angstrom": [[10.88, 0.0, 0.0], [0.0, 10.88, 0.0], [0.0, 0.0, 30.918]], "sites_fractional": [["Si", 0.9842, 0.9737, 0.4399], ["Si", 0.2622, 0.2644, 0.4391], ["Si", 0.9781, 0.4872, 0.4422], ["Si", 0.2749, 0.7697, 0.4351], ["Si", 0.4739, 0.9777, 0.4373], ["Si", 0.7835, 0.2681, 0.4445], ["Si", 0.4742, 0.458, 0.4482], ["Si", 0.7723, 0.7686, 0.4327], ["Si", 0.1241, 0.3812, 0.3982], ["Si", 0.3696, 0.124, 0.3951], ["Si", 0.127, 0.8739, 0.3943], ["Si", 0.381, 0.612, 0.3999], ["Si", 0.6271, 0.3683, 0.4023], ["Si", 0.8811, 0.1255, 0.3982], ["Si", 0.6227, 0.8772, 0.3948], ["Si", 0.8756, 0.6198, 0.3937], ["Si", 0.0029, 0.2508, 0.3529], ["Si", 0.2481, 0.0004, 0.3505], ["Si", 0.0014, 0.7477, 0.3511], ["Si", 0.2501, 0.5014, 0.3527], ["Si", 0.5023, 0.2495, 0.3535], ["Si", 0.7514, 0.0045, 0.3525], ["Si", 0.4998, 0.7441, 0.3529], ["Si", 0.7437, 0.4952, 0.3529], ["Si", 0.125, 0.125, 0.3079], ["Si", 0.375, 0.375, 0.3079], ["Si", 0.125, 0.625, 0.3079], ["Si", 0.375, 0.875, 0.3079], ["Si", 0.625, 0.125, 0.3079], ["Si", 0.875, 0.375, 0.3079], ["Si", 0.625, 0.625, 0.3079], ["Si", 0.875, 0.875, 0.3079], ["Si", 0.0, 0.0, 0.2639], ["Si", 0.25, 0.25, 0.2639], ["Si", 0.0, 0.5, 0.2639], ["Si", 0.25, 0.75, 0.2639], ["Si", 0.5, 0.0, 0.2639], ["Si", 0.75, 0.25, 0.2639], ["Si", 0.5, 0.5, 0.2639], ["Si", 0.75, 0.75, 0.2639], ["Si", 0.125, 0.375, 0.2199], ["Si", 0.375, 0.125, 0.2199], ["Si", 0.125, 0.875, 0.2199], ["Si", 0.375, 0.625, 0.2199], ["Si", 0.625, 0.375, 0.2199], ["Si", 0.875, 0.125, 0.2199], ["Si", 0.625, 0.875, 0.2199], ["Si", 0.875, 0.625, 0.2199], ["Si", 0.0, 0.25, 0.1759], ["Si", 0.25, 0.0, 0.1759], ["Si", 0.0, 0.75, 0.1759], ["Si", 0.25, 0.5, 0.1759], ["Si", 0.5, 0.25, 0.1759], ["Si", 0.75, 0.0, 0.1759], ["Si", 0.5, 0.75, 0.1759], ["Si", 0.75, 0.5, 0.1759], ["Si", 0.125, 0.125, 0.132], ["Si", 0.375, 0.375, 0.132], ["Si", 0.125, 0.625, 0.132], ["Si", 0.375, 0.875, 0.132], ["Si", 0.625, 0.125, 0.132], ["Si", 0.875, 0.375, 0.132], ["Si", 0.625, 0.625, 0.132], ["Si", 0.875, 0.875, 0.132], ["Si", 0.9997, 0.0007, 0.0864], ["Si", 0.2491, 0.2478, 0.0877], ["Si", 0.9979, 0.5056, 0.0874], ["Si", 0.2452, 0.75, 0.0888], ["Si", 0.4987, 0.0049, 0.0868], ["Si", 0.7475, 0.2501, 0.0866], ["Si", 0.5033, 0.5006, 0.0885], ["Si", 0.7493, 0.7514, 0.0869], ["Si", 0.1245, 0.3776, 0.046], ["Si", 0.3687, 0.1236, 0.0406], ["Si", 0.1223, 0.8702, 0.0422], ["Si", 0.3781, 0.6293, 0.0478], ["Si", 0.6259, 0.3808, 0.0413], ["Si", 0.8748, 0.1283, 0.0415], ["Si", 0.6237, 0.8777, 0.0434], ["Si", 0.8769, 0.6334, 0.0404], ["Si", 0.9824, 0.2785, 0.0009], ["Si", 0.2666, 0.967, 0.9982], ["Si", 0.9783, 0.777, 0.9929], ["Si", 0.2657, 0.4934, 0.0063], ["Si", 0.4698, 0.2819, 0.0019], ["Si", 0.7657, 0.9829, 0.9992], ["Si", 0.4792, 0.7681, 0.0021], ["Si", 0.7747, 0.487, 0.9982], ["O", 0.2802, 0.9978, 0.6228], ["O", 0.3746, 0.8718, 0.4524], ["O", 0.1902, 0.9958, 0.9555], ["N", 0.3484, 0.2291, 0.8181], ["N", 0.0137, 0.7401, 0.9387], ["Ta", 0.3483, 0.26, 0.528], ["N", 0.2102, 0.687, 0.8721], ["Ta", 0.4982, 0.1595, 0.8199], ["N", 0.7535, 0.8161, 0.5983], ["O", 0.9865, 0.4126, 0.7073], ["Ta", 0.2006, 0.4262, 0.5931], ["O", 0.2771, 0.1999, 0.9148], ["O", 0.0336, 0.2365, 0.9549], ["N", 0.4059, 0.6996, 0.5526], ["Ta", 0.3559, 0.0826, 0.6643], ["Ta", 0.3338, 0.8404, 0.5808], ["Ta", 0.768, 0.6291, 0.741], ["N", 0.5128, 0.9779, 0.6769], ["O", 0.6662, 0.6409, 0.5565], ["Ta", 0.8223, 0.189, 0.8095], ["O", 0.6471, 0.5304, 0.7743], ["N", 0.2064, 0.4763, 0.7307], ["O", 0.1332, 0.4101, 0.8221], ["O", 0.5007, 0.642, 0.8656], ["O", 0.5667, 0.5303, 0.6167], ["N", 0.374, 0.346, 0.4676], ["Sc", 0.1056, 0.1133, 0.9181], ["O", 0.9408, 0.7568, 0.5327], ["Ta", 0.8249, 0.4275, 0.8943], ["O", 0.0941, 0.1652, 0.856], ["Ta", 0.0966, 0.6856, 0.5235], ["O", 0.3784, 0.8707, 0.9862], ["O", 0.7691, 0.6855, 0.6839], ["O", 0.9832, 0.0914, 0.5835], ["Sc", 0.0404, 0.4556, 0.7697], ["O", 0.1704, 0.2942, 0.5579], ["O", 0.9235, 0.8408, 0.8368], ["N", 0.74, 0.1974, 0.491], ["O", 0.1905, 0.5824, 0.972], ["O", 0.7231, 0.707, 0.4781], ["O", 0.2021, 0.2075, 0.4834], ["N", 0.3755, 0.4192, 0.5708], ["O", 0.441, 0.2068, 0.6374], ["O", 0.2807, 0.4094, 0.651], ["O", 0.5224, 0.5183, 0.4943], ["O", 0.882, 0.3857, 0.9873], ["Ta", 0.9114, 0.8472, 0.899], ["Ta", 0.3215, 0.9262, 0.7773], ["Sc", 0.8877, 0.4202, 0.6534], ["O", 0.9429, 0.0074, 0.9071], ["O", 0.6991, 0.144, 0.8513], ["N", 0.316, 0.7562, 0.6345], ["Ta", 0.1231, 0.5993, 0.9152], ["O", 0.8678, 0.8814, 0.9812], ["Sc", 0.1146, 0.1021, 0.5333], ["O", 0.494, 0.9329, 0.5836], ["O", 0.0255, 0.5591, 0.4862], ["O", 0.0365, 0.0112, 0.4868], ["O", 0.5148, 0.2248, 0.5394], ["O", 0.7452, 0.7837, 0.7673], ["O", 0.2992, 0.0998, 0.5443], ["O", 0.5155, 0.2308, 0.9525], ["Ta", 0.4998, 0.5606, 0.553], ["Ta", 0.8774, 0.1176, 0.6292], ["O", 0.745, 0.5292, 0.9472], ["O", 0.6231, 0.2123, 0.7093], ["Ta", 0.6394, 0.1029, 0.523], ["O", 0.4341, 0.6801, 0.7194], ["N", 0.7352, 0.0364, 0.7697], ["O", 0.9488, 0.0767, 0.7977], ["O", 0.2341, 0.452, 0.905], ["Sc", 0.064, 0.0809, 0.733], ["O", 0.7963, 0.2959, 0.7641], ["Ta", 0.6378, 0.3697, 0.7381], ["O", 0.9844, 0.1332, 0.6767], ["Ta", 0.1716, 0.2465, 0.813], ["O", 0.207, 0.7156, 0.4785], ["N", 0.7129, 0.5217, 0.8624], ["O", 0.3938, 0.8709, 0.8325], ["O", 0.7049, 0.0763, 0.5867], ["N", 0.3988, 0.5405, 0.8024], ["O", 0.4926, 0.3793, 0.878], ["Ta", 0.4205, 0.8041, 0.678], ["O", 0.9779, 0.5122, 0.8973], ["O", 0.7474, 0.8061, 0.9035], ["O", 0.5371, 0.6997, 0.9606], ["O", 0.5264, 0.0385, 0.4814], ["O", 0.9173, 0.5954, 0.763], ["O", 0.4963, 0.1036, 0.8788], ["Ta", 0.5533, 0.4873, 0.8351], ["N", 0.3663, 0.39, 0.9807], ["Ta", 0.1449, 0.343, 0.6949], ["Ta", 0.3707, 0.5281, 0.7416], ["O", 0.7206, 0.9342, 0.519], ["O", 0.5735, 0.7698, 0.6486], ["O", 0.8748, 0.3184, 0.8476], ["O", 0.7395, 0.2864, 0.9191], ["O", 0.2295, 0.1739, 0.6935], ["O", 0.7416, 0.4603, 0.7018], ["O", 0.8818, 0.3791, 0.457], ["O", 0.8143, 0.2734, 0.6283], ["Ta", 0.3546, 0.3423, 0.9184], ["N", 0.0921, 0.26, 0.755], ["O", 0.1769, 0.8288, 0.5535], ["O", 0.1945, 0.0323, 0.7833], ["O", 0.9757, 0.9088, 0.7386], ["N", 0.4778, 0.4144, 0.7129], ["O", 0.6975, 0.0387, 0.9541], ["Ta", 0.866, 0.9113, 0.7824], ["O", 0.8796, 0.8661, 0.4481], ["O", 0.1381, 0.572, 0.5682], ["N", 0.758, 0.0106, 0.667], ["O", 0.2683, 0.7552, 0.7801], ["O", 0.5773, 0.3181, 0.7997], ["O", 0.0686, 0.3754, 0.6343], ["Sc", 0.6415, 0.6618, 0.9128], ["Ta", 0.7685, 0.7796, 0.5325], ["Ta", 0.6341, 0.1522, 0.9147], ["O", 0.3159, 0.9234, 0.7137], ["Ta", 0.6383, 0.9402, 0.6198], ["O", 0.8428, 0.5574, 0.6158], ["Ta", 0.7067, 0.6558, 0.624], ["Ta", 0.3442, 0.7012, 0.8352], ["O", 0.47, 0.038, 0.7746], ["Ta", 0.6521, 0.0457, 0.7138], ["Sc", 0.4592, 0.3873, 0.6402]]}, "definitions": "The barrier for holes is the channel's valence edge less the insulator's, and that for electrons is the insulator's conduction edge less the channel's. By our own rule, the glass's valence edge passes over one filled level for every 20 anions, which in oxides usually puts it 0.2 to 0.7 eV under the highest, and with nitrogen can put it further. Its conduction edge passes over up to as many empty levels that are spread over fewer than ten atoms.", "run_times": ["r²SCAN and HSE06 on the channel's crystal in our DFT code (8 atoms): 26 s on 16 vCPUs (Intel Xeon).", "melt, quench and vibrations of the glass with PET-MAD, 6 runs (96 atoms): 1,120 to 2,317 s each on 4 vCPUs (AMD EPYC, Intel Xeon).", "r²SCAN relaxation of the glass in our DFT code, 6 runs (96 atoms): 196 to 384 s each on 16 vCPUs (AMD EPYC, Intel Xeon).", "levels of the glass in our DFT code, once with HSE06 and twice with dielectric-dependent PBE0, 6 runs (96 atoms): 262 to 320 s each on 16 vCPUs (AMD EPYC, Intel Xeon).", "melt and quench of the insulator on the channel with PET-MAD, 10 runs (214 atoms): 662 to 1,153 s each on 16 vCPUs (AMD EPYC, Intel Xeon).", "r²SCAN relaxation of the stack in our DFT code, 10 runs (214 atoms): 136 to 565 s each on 16 vCPUs (AMD EPYC, Intel Xeon)."]}